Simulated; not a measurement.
{"fragment": "Mo(C6H6)", "formula": "MoC6H6", "abbreviations": {"C6H6": "benzene, C6H6"}, "face": "Mo₃Si(110)", "about": "Part of a network of reactions for the thermal atomic layer deposition of Mo3Si on itself. The slab was cut from the crystal at rev-vdW-DF2's lattice (a = 4.891 Å), and is 6.7 Å thick, with its lowest 44% of atoms held and Si outermost. In rev-vdW-DF2 it had the lowest surface energy of 15 endings of 5 low-index faces that aren't polar, each in its smallest cell, at chemical potentials midway between those of the film's equilibria with its two neighbouring solids. In rev-vdW-DF2's tests of this slab with Cl, CO and an adatom, a finer k-mesh than the energies' moved an energy of adsorption by up to 0.008 eV (0.5%), a wider cell (where the site was the same) by 0.005 eV (0.3%), and more held layers by 0.05 eV (3.1%), where the percentages are of those energies' mean size.", "method": "Plane-wave PAW DFT. rev-vdW-DF2 made the structures and vibrations, from starts that learned potentials proposed, and r²SCAN+rVV10, optB88-vdW and RPBE are single points on those structures. optB88-vdW is close kin to rev-vdW-DF2, so their agreement shows little, and RPBE has no dispersion, so it binds large fragments too weakly. A star marks what is adsorbed. Each fragment is alone in its cell on a clean face, where a film that grows is crowded and rough. Energies are electronic, with no zero-point energy unless they say so. The slab is Mo48Si24, with its lowest 32 atoms held, in a cell of 1.35 nm² by 22.5 Å, with a dipole correction. Its k-mesh is 2×2 shifted for structures and 3×3 shifted for energies, which are extrapolated from a Gaussian smearing of 0.2 eV. Each energy had a search for lower electronic states. rev-vdW-DF2's also tested for a magnet, and the other methods have spin only where it found one. Free molecules and solids were relaxed in rev-vdW-DF2 too, in cells and meshes of their own, and each method has one cutoff for them and the slab. Atoms count as bonded within 1.22 times the sum of their covalent radii plus 0.1 Å, and hollows of different stacking aren't told apart. Wavenumbers are with the slab held still, so by the reduced mass the stretch of a bond to one of its atoms is too low, by up to about half where that atom is much the lighter.", "search": "The learned potential PET-MAD relaxed 112 starts, which were made by docking it at random sites. It then tried 96 changes to the lowest. Another learned potential relaxed 144 more starts. DFT relaxed 3 of the proposed structures.", "known_errors": ["Against 9 binding energies of H, O and small molecules on Ru, Rh and Ir, derived from measurements, the mean absolute error was 0.33 eV (29% of the mean size) in rev-vdW-DF2, 0.49 (43%) in r²SCAN+rVV10, 0.33 (29%) in optB88-vdW and 0.29 (25%) in RPBE. In rev-vdW-DF2, all of them were too strong. RPBE's error is mostly that of NH₃ and two alkanes, which it binds too weakly or not at all. In rev-vdW-DF2, 7 differences between them of over 0.2 eV (0.61 on average) were 25% off, and 100% had the right sign. So rev-vdW-DF2 missed our pass mark (0.2 eV and 25%, with differences under 50% off and 85% right in sign). Trends between faces are barely tested. No measured case had a halogen, a precursor or a large ligand, or was on Mo or a compound.", "In all 26 whole reactions that were checked against tabulated enthalpies (of metal halides, carbonyls and RuO₄), all four methods put the way from the gaseous precursor to the film too far uphill, by a mean 1.6 to 1.9 eV a molecule (47% to 57% of the mean size). Their spread doesn't show this error, and how it's shared among the steps is unknown.", "A random 75 early fragments were searched again, about three times as hard and from another seed. In rev-vdW-DF2 that found a state over 0.1 eV lower (3% of a mean formation energy) in 6 of them, by at most 0.8 eV. The larger ones among them had had about 50 to 65 starts on PET-MAD, where later ones have 112."], "formation_energy_eV": {"reaction": "Mo(solid) + 6 CH4(g) → Mo(C6H6)* + 9 H2(g)", "rev-vdW-DF2": 5.19, "r²SCAN+rVV10": 6.0, "optB88-vdW": 5.21, "RPBE": 6.81, "range": "1.62 eV, 28% of their mean size (0.81 eV without RPBE)", "signs": "agree"}, "in_rev-vdW-DF2": {"bonded": "Mo to 3 Mo and 3 Si", "bonds_to_the_slab_Å": {"Mo1–Si(s)": [2.59, 2.8, 2.82], "Mo1–Mo(s)": [2.63, 3.0, 3.01]}, "own_bonds_Å": {"Mo1–C2": 2.32, "Mo1–C4": 2.31, "C2–C4": 1.42, "Mo1–C6": 2.34, "C4–C6": 1.43, "Mo1–C8": 2.37, "C6–C8": 1.42, "Mo1–C10": 2.34, "C8–C10": 1.42, "Mo1–C12": 2.31, "C2–C12": 1.42, "C10–C12": 1.43}, "bader_charge_e": 0.36, "bader_charges_e": {"Mo1": 0.64, "C2": -0.1, "C4": -0.12, "C6": -0.11, "C8": -0.09, "C10": -0.11, "C12": -0.11}, "work_function_eV": {"clean": 4.7, "with_it": 4.0}, "d_band_centre_of_the_bonded_atoms_when_clean_eV": -0.36, "largest_move_of_a_slab_atom_Å": 0.15, "wavenumbers_cm-1": "41 47 74 114 135 148 299 328 341 402 407 585 588 605 767 821 828 885 900 925 955 984 991 993 1120 1125 1130 1310 1374 1416 1418 1459 1471 3085 3089 3092 3101 3104 3107", "poses_and_their_eV_above_it_on_the_structures_mesh": [["Mo to 3 Mo and 3 Si", 0.0], ["Mo to 3 Mo and 2 Si", 0.09]], "structure_Å": "Mo1 0.00 0.00 1.11; C2 -0.70 -1.14 3.00; H3 -1.28 -2.06 2.99; C4 0.72 -1.19 2.95; H5 1.23 -2.15 2.96; C6 1.48 0.02 2.92; H7 2.57 -0.02 2.86; C8 0.81 1.27 2.93; H9 1.39 2.19 2.92; C10 -0.61 1.33 2.94; H11 -1.12 2.29 2.90; C12 -1.36 0.11 2.96; H13 -2.45 0.15 2.98; Mo(s) -0.65 1.24 -1.55; Mo(s) 1.37 -0.19 -1.56; Mo(s) -1.14 -1.59 -0.66; Si(s) 1.35 1.93 0.05; Si(s) -2.58 0.44 0.07; Si(s) 1.26 -2.28 0.07"}, "run_times": ["a search for a fragment's poses with the learned potential PET-MAD (85 atoms): 554 s on 16 vCPUs (Intel Xeon).", "relaxations with a learned potential, and not DFT (85 atoms): 17 s on one shared H100.", "rev-vdW-DF2 relaxation of a slab, 4 runs (72 to 85 atoms): 31 to 1,150 s each on 16 vCPUs (AMD EPYC, Intel Xeon).", "rev-vdW-DF2 single point on a slab, with a search for lower electronic states, 4 runs (72 to 85 atoms): 19 to 567 s each on 16 vCPUs (AMD EPYC, Intel Xeon).", "r²SCAN+rVV10 single point on a slab, with a search for lower electronic states, 2 runs (72 to 85 atoms): 95 to 478 s each on 16 vCPUs (AMD EPYC, Intel Xeon).", "optB88-vdW single point on a slab, with a search for lower electronic states, 2 runs (72 to 85 atoms): 30 to 56 s each on 16 vCPUs (AMD EPYC).", "RPBE single point on a slab, with a search for lower electronic states, 2 runs (72 to 85 atoms): 39 to 141 s each on 16 vCPUs (AMD EPYC, Intel Xeon).", "rev-vdW-DF2 force constants of an adsorbate by finite differences in the DFT code, 3 runs (85 atoms): 381 to 480 s each on 16 vCPUs (AMD EPYC)."]}